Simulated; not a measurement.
{"fragment": "SiH2CH3", "formula": "SiCH5", "covered_by": "N(CH3)2*, 5 in the cell, or 3.7 a nm²", "face": "C54-TiSi₂(111)", "about": "Part of a network of reactions for the thermal atomic layer deposition of TiSi2 on itself. The slab was cut from the crystal at rev-vdW-DF2's lattice (a = 4.805, b = 8.267, c = 8.541 Å), and is 6.9 Å thick, with its lowest 42% of atoms held and Si outermost. In rev-vdW-DF2 it had the lowest surface energy of 26 endings of 9 low-index faces that aren't polar, each in its smallest cell, at chemical potentials midway between those of the film's equilibria with its two neighbouring solids. In rev-vdW-DF2's tests of this slab with Cl, CO and an adatom, a finer k-mesh than the energies' moved an energy of adsorption by up to 0.01 eV (1.1%), a wider cell (where the site was the same) by 0.006 eV (0.5%), and more held layers by 0.04 eV (3.5%), where the percentages are of those energies' mean size. The film is taken to be this form of the crystal, though it may grow in another, or be amorphous.", "method": "Plane-wave PAW DFT in our DFT code. rev-vdW-DF2 made the structures and vibrations, from starts that learned potentials proposed, and r²SCAN+rVV10, optB88-vdW and RPBE are single points on those structures. optB88-vdW is close kin to rev-vdW-DF2, so their agreement shows little. RPBE has no dispersion, so it binds large fragments too weakly, to the slab and to each other. A star marks what is adsorbed. Energies are electronic, with no zero-point energy unless they say so. PET-MAD ran with D3 dispersion. The slab is Ti24Si48, with its lowest 30 atoms held, in a cell of 1.36 nm² by 25 Å, with a dipole correction. Its k-mesh is 2×2 shifted for structures and 3×3 for energies, which are extrapolated from a Gaussian smearing of 0.2 eV. Each energy had a search for lower electronic states. rev-vdW-DF2's also tested for a magnet, and the other methods have spin only where it found one. In a bond or a structure the slab's atoms are marked (s) and the layer's (l), and z is from the slab's highest atom under the layer alone. Atoms count as bonded within 1.22 times the sum of their covalent radii plus 0.1 Å, and hollows of different stacking aren't told apart. Wavenumbers are with the slab held still, so by the reduced mass the stretch of a bond to one of its atoms is too low, by up to about half where that atom is much the lighter. The layer is held still too, so the stretch of a heavy atom's bond to one of its light atoms can be several times too low. The layer's copies are spectators, and whatever the equation names is added to them. Every structure has that same count, which stay whole on the slab but are arranged anew, and its energy is taken against the layer alone, as its own search arranged it, which needn't be the lowest way. What is added can squeeze the spectators into the rest of a small cell, which can cost more than on a wide face at this coverage. Only a metal atom that is added, bare or in a complex, may bond to spectators, and not if one of its ligands is their like. Any other bond to one counts as another species, and so as another step. Whether such a layer would form, or last at a process's temperature, isn't tested here.", "the_layer_alone_in_rev-vdW-DF2": {"copies_by_their_bonds": {"N to 1 Si and 1 Ti": 3, "N to 1 Si": 2}}, "known_errors": ["Against 9 binding energies of H, O and small molecules on Ru, Rh and Ir, derived from measurements, the mean absolute error was 0.33 eV (29% of the mean size) in rev-vdW-DF2, 0.49 (43%) in r²SCAN+rVV10, 0.33 (29%) in optB88-vdW and 0.29 (25%) in RPBE. In rev-vdW-DF2, all of them were too strong. RPBE's error is mostly that of NH₃ and two alkanes, which it binds too weakly or not at all. In rev-vdW-DF2, 7 differences between them of over 0.2 eV (0.61 on average) were 25% off, and 100% had the right sign. So rev-vdW-DF2 missed our pass mark (0.2 eV and 25%, with differences under 50% off and 85% right in sign). Trends between faces are barely tested. No measured case had a halogen, a precursor or a large ligand, or was on Mo or a compound.", "That check is of clean faces. Among spectators only two values were checked, water's binding among O on Ru and CO's barrier to burning among O on Rh (with 0.44 of a layer, against the measured 0.5), and the mean absolute error was 0.18 eV (20% of the mean size) in rev-vdW-DF2, 0.33 (37%) in r²SCAN+rVV10, 0.18 (21%) in optB88-vdW and 0.27 (30%) in RPBE. These are too few for a pass.", "A lower arrangement may exist. A fragment that is no step's reactant has seldom had such a start.", "Of 161 random states and tops on covered faces, a search twice as long from another seed found one lower by over 0.1 eV for 29 (18%), by 1.12 eV at most, and only a higher one for 25. It found one for 1 of the 2 that had none.", "In 14 random cases with no spin in the narrower cells, VASP's r²SCAN+rVV10 gave the saddles' heights over their two ends within 0.008 eV of this program's on average (1.0% of their mean size), and 0.04 eV at worst."], "search": "The learned potential PET-MAD relaxed 68 starts, and then 32 changes to the lowest. Some were set aside, as one of the slab's atoms left its site (1 start). Another learned potential relaxed the lowest again. DFT relaxed 5 of the proposed structures.", "reaction": "CH4(g) + SiH4(g) → SiH2CH3* + 1.5 H2(g)", "its_energy_eV": {"covered": {"rev-vdW-DF2": 0.19, "r²SCAN+rVV10": 0.22, "optB88-vdW": 0.19, "RPBE": 1.27, "range": "1.08 eV, 231% of their mean size (0.03 eV without RPBE)", "signs": "agree"}, "clean": {"rev-vdW-DF2": -0.29, "r²SCAN+rVV10": -0.3, "optB88-vdW": -0.25, "RPBE": 0.34}}, "rise_from_the_clean_face_eV": {"rev-vdW-DF2": 0.48, "r²SCAN+rVV10": 0.52, "optB88-vdW": 0.43, "RPBE": 0.93, "range": "0.50 eV, 85% of their mean size (0.09 eV without RPBE)", "signs": "agree"}, "in_rev-vdW-DF2": {"bonded": "Si to 1 Si and 1 Ti; H to 1 Ti", "bonded_on_the_clean_face": "Si to 1 Si and 1 Ti; H to 1 Ti", "bonds_to_the_slab_Å": {"Si5–Si(s)": [2.32], "Si5–Ti(s)": [2.83], "H7–Ti(s)": [1.97]}, "own_bonds_Å": {"C1–H2": 1.1, "C1–H3": 1.1, "C1–H4": 1.1, "C1–Si5": 1.9, "Si5–H6": 1.5, "Si5–H7": 1.59}, "bader_charge_e": -0.25, "bader_charges_e": {"C1": -0.69, "H2": 0.01, "H3": 0.01, "H4": 0.0, "Si5": 1.73, "H6": -0.66, "H7": -0.65}, "work_function_eV": {"the_layer_alone": 3.29, "with_it": 3.33}, "wavenumbers_cm-1": "75 119 145 175 203 291 491 623 656 722 767 863 1162 1221 1400 1410 1513 2089 2934 3006 3040", "to_the_nearest_spectators_Å": ["H4–H(l) 2.10", "H2–H(l) 2.16", "H6–H(l) 2.55"], "structure_Å": "C1 0.00 0.00 2.94; H2 -0.37 0.98 2.61; H3 0.85 0.18 3.62; H4 -0.79 -0.51 3.51; Si5 0.70 -1.00 1.49; H6 1.55 -2.07 2.10; H7 -0.49 -1.80 0.80; Ti(s) -0.15 -1.62 -1.14; Si(s) 1.34 0.49 -0.18; H(l) -1.74 -2.35 3.16; H(l) -2.36 1.73 2.21; H(l) 1.40 -4.51 1.37"}, "run_times": ["a search for a fragment's layers with the learned potential PET-MAD (180 atoms): 5,243 s on 16 vCPUs (AMD EPYC).", "anneals by molecular dynamics, and relaxations with a learned potential, and not DFT (117 atoms): 127 s on one shared H100.", "relaxations with a learned potential, and not DFT, 2 runs (117 to 124 atoms): 2 s each on one shared H100.", "rev-vdW-DF2 relaxation of a slab in our DFT code, 10 runs (117 to 124 atoms): 136 to 583 s each on 16 vCPUs (AMD EPYC, Intel Xeon).", "rev-vdW-DF2 single point on a slab in our DFT code, with a search for lower electronic states, 3 runs (117 to 124 atoms): 78 to 647 s each on 16 vCPUs (AMD EPYC, Intel Xeon).", "a search for a fragment's poses with the learned potential PET-MAD (79 atoms): 230 s on 16 vCPUs (AMD EPYC).", "a search for a fragment's poses among spectators with the learned potential PET-MAD (124 atoms): 473 s on 16 vCPUs (AMD EPYC).", "r²SCAN+rVV10 single point on a slab in our DFT code, with a search for lower electronic states, 2 runs (117 to 124 atoms): 163 to 179 s each on 16 vCPUs (AMD EPYC).", "optB88-vdW single point on a slab in our DFT code, with a search for lower electronic states, 2 runs (117 to 124 atoms): 44 to 63 s each on 16 vCPUs (AMD EPYC).", "RPBE single point on a slab in our DFT code, with a search for lower electronic states, 2 runs (117 to 124 atoms): 33 to 45 s each on 16 vCPUs (AMD EPYC).", "rev-vdW-DF2 force constants of an adsorbate by finite differences in our DFT code, 2 runs (124 atoms): 326 to 436 s each on 16 vCPUs (AMD EPYC, Intel Xeon)."]}